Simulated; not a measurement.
{"series": "on hydroxylated α-Al₂O₃(0001), with 15.3 bridging OH per nm²: M(NMe₂)₄ binds at O–H and loses NMe₂ as HNMe₂", "what_changes": "the central atom M", "about": "These values are gathered from the members' own records, and the series may have further members that aren't given here. A pair of members is compared in the methods that have both. The methods disagree on it if two put it in opposite orders, each by more than any stated margin, and it's otherwise too close to tell if one is within that margin. Signs are counted likewise. A percentage is null where the mean size is within the margin. Agreement between methods doesn't show that they're right.", "quantities": [{"quantity": "the barrier from the lowest earlier minimum on the surface to the saddle, in eV", "methods_and_checks": ["Plane-wave PAW DFT on slabs in VASP 6.6.1, with no zero-point terms. A learned potential proposed the structures, r²SCAN+rVV10 converged them, and any other method is a single point on those. This sort of step missed our check against measurements. Against 4 measured apparent activation energies, of silanes with silica's OH and of water with Al–CH₃, with zero-point terms added, r²SCAN+rVV10 was off by 0.27 eV on average (31% of their mean size), and too low in 2. On the same structures the error was 0.26 eV (30%) in HSE06-D3(BJ), 0.28 eV (33%) in rev-vdW-DF2, 0.48 eV (56%) in RPBE. Of 5 differences over 0.3 eV between those cases, r²SCAN+rVV10 had the right sign in 3, and was off by 0.45 eV (55%) on average. One reference was measured in supercritical CO₂, and one is our slope through two measured rates. No barrier of a metal precursor, or on a nitride, was checked. As a rough test of energies, one molecule's ligand exchanges in r²SCAN+rVV10 released this share of a whole cycle's measured heat, which includes the film's condensation: 72% for Al₂O₃. These checks, and any counts of repeated searches, are from calculations in our DFT code, another code. On our DFT code's structures for 81 cases, VASP's barriers and energies differed from that code's by a mean 0.016 eV in r²SCAN+rVV10 (1.4% of their mean size), by 0.009 eV or less in HSE06-D3(BJ) and RPBE (under 1%), and by 0.031 eV in rev-vdW-DF2 (3%). In the 38 quickest of 64 cases that were repeated whole, r²SCAN+rVV10's values differed by a median 0.013 eV (1%). But three of those searches ended with another path or site, and had values up to fourfold, or 1.5 eV, apart. RPBE has no dispersion term, so can put a state that dispersion binds, as it does a large adsorbed molecule, far too high. The methods' agreement is therefore also counted without it."], "members": [{"member": "Ge", "r²SCAN+rVV10": 1.83, "HSE06-D3(BJ)": 2.0, "rev-vdW-DF2": 1.77, "RPBE": 2.71}, {"member": "Si", "r²SCAN+rVV10": 2.6, "HSE06-D3(BJ)": 2.71, "rev-vdW-DF2": 2.48, "RPBE": 3.71}], "agreement": {"margin": 0.03, "all methods but RPBE": {"on_each_member's_sign": {"agree": 2, "disagree": 0}, "on_each_pair's_order": {"agree": 1, "disagree": 0}}, "all methods": {"on_each_member's_sign": {"agree": 2, "disagree": 0}, "on_each_pair's_order": {"agree": 1, "disagree": 0}}, "HSE06-D3(BJ) against r²SCAN+rVV10": {"on_each_member's_sign": {"agree": 2, "disagree": 0}, "on_each_pair's_order": {"agree": 1, "disagree": 0}, "mean_difference": 0.14, "mean_absolute_difference_as_percent_of_the_mean_size": 6.3, "mean_absolute_difference_in_changes_between_members_as_percent_of_their_mean_size": 7.8}, "rev-vdW-DF2 against r²SCAN+rVV10": {"on_each_member's_sign": {"agree": 2, "disagree": 0}, "on_each_pair's_order": {"agree": 1, "disagree": 0}, "mean_difference": -0.09, "mean_absolute_difference_as_percent_of_the_mean_size": 4.1, "mean_absolute_difference_in_changes_between_members_as_percent_of_their_mean_size": 7.8}, "RPBE against r²SCAN+rVV10": {"on_each_member's_sign": {"agree": 2, "disagree": 0}, "on_each_pair's_order": {"agree": 1, "disagree": 0}, "mean_difference": 0.995, "mean_absolute_difference_as_percent_of_the_mean_size": 44.9, "mean_absolute_difference_in_changes_between_members_as_percent_of_their_mean_size": 29.9}}}, {"quantity": "the largest rise on the whole way from the reactants to the products, any desorption included, in eV", "methods_and_checks": ["Plane-wave PAW DFT on slabs in VASP 6.6.1, with no zero-point terms. A learned potential proposed the structures, r²SCAN+rVV10 converged them, and any other method is a single point on those. This sort of step missed our check against measurements. Against 4 measured apparent activation energies, of silanes with silica's OH and of water with Al–CH₃, with zero-point terms added, r²SCAN+rVV10 was off by 0.27 eV on average (31% of their mean size), and too low in 2. On the same structures the error was 0.26 eV (30%) in HSE06-D3(BJ), 0.28 eV (33%) in rev-vdW-DF2, 0.48 eV (56%) in RPBE. Of 5 differences over 0.3 eV between those cases, r²SCAN+rVV10 had the right sign in 3, and was off by 0.45 eV (55%) on average. One reference was measured in supercritical CO₂, and one is our slope through two measured rates. No barrier of a metal precursor, or on a nitride, was checked. As a rough test of energies, one molecule's ligand exchanges in r²SCAN+rVV10 released this share of a whole cycle's measured heat, which includes the film's condensation: 72% for Al₂O₃. These checks, and any counts of repeated searches, are from calculations in our DFT code, another code. On our DFT code's structures for 81 cases, VASP's barriers and energies differed from that code's by a mean 0.016 eV in r²SCAN+rVV10 (1.4% of their mean size), by 0.009 eV or less in HSE06-D3(BJ) and RPBE (under 1%), and by 0.031 eV in rev-vdW-DF2 (3%). In the 38 quickest of 64 cases that were repeated whole, r²SCAN+rVV10's values differed by a median 0.013 eV (1%). But three of those searches ended with another path or site, and had values up to fourfold, or 1.5 eV, apart. RPBE has no dispersion term, so can put a state that dispersion binds, as it does a large adsorbed molecule, far too high. The methods' agreement is therefore also counted without it."], "members": [{"member": "Ge", "r²SCAN+rVV10": 1.83, "HSE06-D3(BJ)": 2.0, "rev-vdW-DF2": 1.77, "RPBE": 3.28}, {"member": "Si", "r²SCAN+rVV10": 2.6, "HSE06-D3(BJ)": 2.71, "rev-vdW-DF2": 2.48, "RPBE": 4.35}], "agreement": {"margin": 0.03, "all methods but RPBE": {"on_each_member's_sign": {"agree": 2, "disagree": 0}, "on_each_pair's_order": {"agree": 1, "disagree": 0}}, "all methods": {"on_each_member's_sign": {"agree": 2, "disagree": 0}, "on_each_pair's_order": {"agree": 1, "disagree": 0}}, "HSE06-D3(BJ) against r²SCAN+rVV10": {"on_each_member's_sign": {"agree": 2, "disagree": 0}, "on_each_pair's_order": {"agree": 1, "disagree": 0}, "mean_difference": 0.14, "mean_absolute_difference_as_percent_of_the_mean_size": 6.3, "mean_absolute_difference_in_changes_between_members_as_percent_of_their_mean_size": 7.8}, "rev-vdW-DF2 against r²SCAN+rVV10": {"on_each_member's_sign": {"agree": 2, "disagree": 0}, "on_each_pair's_order": {"agree": 1, "disagree": 0}, "mean_difference": -0.09, "mean_absolute_difference_as_percent_of_the_mean_size": 4.1, "mean_absolute_difference_in_changes_between_members_as_percent_of_their_mean_size": 7.8}, "RPBE against r²SCAN+rVV10": {"on_each_member's_sign": {"agree": 2, "disagree": 0}, "on_each_pair's_order": {"agree": 1, "disagree": 0}, "mean_difference": 1.6, "mean_absolute_difference_as_percent_of_the_mean_size": 72.2, "mean_absolute_difference_in_changes_between_members_as_percent_of_their_mean_size": 39.0}}}, {"quantity": "the saddle's energy from the gas, in eV", "methods_and_checks": ["Plane-wave PAW DFT on slabs in VASP 6.6.1, with no zero-point terms. A learned potential proposed the structures, r²SCAN+rVV10 converged them, and any other method is a single point on those. This sort of step missed our check against measurements. Against 4 measured apparent activation energies, of silanes with silica's OH and of water with Al–CH₃, with zero-point terms added, r²SCAN+rVV10 was off by 0.27 eV on average (31% of their mean size), and too low in 2. On the same structures the error was 0.26 eV (30%) in HSE06-D3(BJ), 0.28 eV (33%) in rev-vdW-DF2, 0.48 eV (56%) in RPBE. Of 5 differences over 0.3 eV between those cases, r²SCAN+rVV10 had the right sign in 3, and was off by 0.45 eV (55%) on average. One reference was measured in supercritical CO₂, and one is our slope through two measured rates. No barrier of a metal precursor, or on a nitride, was checked. As a rough test of energies, one molecule's ligand exchanges in r²SCAN+rVV10 released this share of a whole cycle's measured heat, which includes the film's condensation: 72% for Al₂O₃. These checks, and any counts of repeated searches, are from calculations in our DFT code, another code. On our DFT code's structures for 81 cases, VASP's barriers and energies differed from that code's by a mean 0.016 eV in r²SCAN+rVV10 (1.4% of their mean size), by 0.009 eV or less in HSE06-D3(BJ) and RPBE (under 1%), and by 0.031 eV in rev-vdW-DF2 (3%). In the 38 quickest of 64 cases that were repeated whole, r²SCAN+rVV10's values differed by a median 0.013 eV (1%). But three of those searches ended with another path or site, and had values up to fourfold, or 1.5 eV, apart. RPBE has no dispersion term, so can put a state that dispersion binds, as it does a large adsorbed molecule, far too high. The methods' agreement is therefore also counted without it."], "members": [{"member": "Ge", "r²SCAN+rVV10": 0.76, "HSE06-D3(BJ)": 0.86, "rev-vdW-DF2": 0.8, "RPBE": 3.28}, {"member": "Si", "r²SCAN+rVV10": 1.71, "HSE06-D3(BJ)": 1.76, "rev-vdW-DF2": 1.7, "RPBE": 4.35}], "agreement": {"margin": 0.03, "all methods but RPBE": {"on_each_member's_sign": {"agree": 2, "disagree": 0}, "on_each_pair's_order": {"agree": 1, "disagree": 0}}, "all methods": {"on_each_member's_sign": {"agree": 2, "disagree": 0}, "on_each_pair's_order": {"agree": 1, "disagree": 0}}, "HSE06-D3(BJ) against r²SCAN+rVV10": {"on_each_member's_sign": {"agree": 2, "disagree": 0}, "on_each_pair's_order": {"agree": 1, "disagree": 0}, "mean_difference": 0.075, "mean_absolute_difference_as_percent_of_the_mean_size": 6.1, "mean_absolute_difference_in_changes_between_members_as_percent_of_their_mean_size": 5.3}, "rev-vdW-DF2 against r²SCAN+rVV10": {"on_each_member's_sign": {"agree": 2, "disagree": 0}, "on_each_pair's_order": {"agree": 1, "disagree": 0}, "mean_difference": 0.015, "mean_absolute_difference_as_percent_of_the_mean_size": 2.0, "mean_absolute_difference_in_changes_between_members_as_percent_of_their_mean_size": 5.3}, "RPBE against r²SCAN+rVV10": {"on_each_member's_sign": {"agree": 2, "disagree": 0}, "on_each_pair's_order": {"agree": 1, "disagree": 0}, "mean_difference": 2.58, "mean_absolute_difference_as_percent_of_the_mean_size": 208.9, "mean_absolute_difference_in_changes_between_members_as_percent_of_their_mean_size": 12.6}}}, {"quantity": "the adsorption energy, in eV", "methods_and_checks": ["Plane-wave PAW DFT on slabs in VASP 6.6.1, with no zero-point terms. A learned potential proposed the structures, r²SCAN+rVV10 converged them, and any other method is a single point on those. This sort of step missed our check against measurements. Against 4 measured apparent activation energies, of silanes with silica's OH and of water with Al–CH₃, with zero-point terms added, r²SCAN+rVV10 was off by 0.27 eV on average (31% of their mean size), and too low in 2. On the same structures the error was 0.26 eV (30%) in HSE06-D3(BJ), 0.28 eV (33%) in rev-vdW-DF2, 0.48 eV (56%) in RPBE. Of 5 differences over 0.3 eV between those cases, r²SCAN+rVV10 had the right sign in 3, and was off by 0.45 eV (55%) on average. One reference was measured in supercritical CO₂, and one is our slope through two measured rates. No barrier of a metal precursor, or on a nitride, was checked. As a rough test of energies, one molecule's ligand exchanges in r²SCAN+rVV10 released this share of a whole cycle's measured heat, which includes the film's condensation: 72% for Al₂O₃. These checks, and any counts of repeated searches, are from calculations in our DFT code, another code. On our DFT code's structures for 81 cases, VASP's barriers and energies differed from that code's by a mean 0.016 eV in r²SCAN+rVV10 (1.4% of their mean size), by 0.009 eV or less in HSE06-D3(BJ) and RPBE (under 1%), and by 0.031 eV in rev-vdW-DF2 (3%). In the 38 quickest of 64 cases that were repeated whole, r²SCAN+rVV10's values differed by a median 0.013 eV (1%). But three of those searches ended with another path or site, and had values up to fourfold, or 1.5 eV, apart. RPBE has no dispersion term, so can put a state that dispersion binds, as it does a large adsorbed molecule, far too high. The methods' agreement is therefore also counted without it."], "members": [{"member": "Ge", "r²SCAN+rVV10": -1.07, "HSE06-D3(BJ)": -1.15, "rev-vdW-DF2": -0.97, "RPBE": 0.57}, {"member": "Si", "r²SCAN+rVV10": -0.88, "HSE06-D3(BJ)": -0.95, "rev-vdW-DF2": -0.78, "RPBE": 0.64}], "agreement": {"margin": 0.03, "all methods but RPBE": {"on_each_member's_sign": {"agree": 2, "disagree": 0}, "on_each_pair's_order": {"agree": 1, "disagree": 0}}, "all methods": {"on_each_member's_sign": {"agree": 0, "disagree": 2}, "on_each_pair's_order": {"agree": 1, "disagree": 0}}, "HSE06-D3(BJ) against r²SCAN+rVV10": {"on_each_member's_sign": {"agree": 2, "disagree": 0}, "on_each_pair's_order": {"agree": 1, "disagree": 0}, "mean_difference": -0.075, "mean_absolute_difference_as_percent_of_the_mean_size": 7.7, "mean_absolute_difference_in_changes_between_members_as_percent_of_their_mean_size": 5.3}, "rev-vdW-DF2 against r²SCAN+rVV10": {"on_each_member's_sign": {"agree": 2, "disagree": 0}, "on_each_pair's_order": {"agree": 1, "disagree": 0}, "mean_difference": 0.1, "mean_absolute_difference_as_percent_of_the_mean_size": 10.3, "mean_absolute_difference_in_changes_between_members_as_percent_of_their_mean_size": 0.0}, "RPBE against r²SCAN+rVV10": {"on_each_member's_sign": {"agree": 0, "disagree": 2}, "on_each_pair's_order": {"agree": 1, "disagree": 0}, "mean_difference": 1.58, "mean_absolute_difference_as_percent_of_the_mean_size": 162.1, "mean_absolute_difference_in_changes_between_members_as_percent_of_their_mean_size": 63.2}}}, {"quantity": "the reaction energy, in eV", "methods_and_checks": ["Plane-wave PAW DFT on slabs in VASP 6.6.1, with no zero-point terms. A learned potential proposed the structures, r²SCAN+rVV10 converged them, and any other method is a single point on those. This sort of step missed our check against measurements. Against 4 measured apparent activation energies, of silanes with silica's OH and of water with Al–CH₃, with zero-point terms added, r²SCAN+rVV10 was off by 0.27 eV on average (31% of their mean size), and too low in 2. On the same structures the error was 0.26 eV (30%) in HSE06-D3(BJ), 0.28 eV (33%) in rev-vdW-DF2, 0.48 eV (56%) in RPBE. Of 5 differences over 0.3 eV between those cases, r²SCAN+rVV10 had the right sign in 3, and was off by 0.45 eV (55%) on average. One reference was measured in supercritical CO₂, and one is our slope through two measured rates. No barrier of a metal precursor, or on a nitride, was checked. As a rough test of energies, one molecule's ligand exchanges in r²SCAN+rVV10 released this share of a whole cycle's measured heat, which includes the film's condensation: 72% for Al₂O₃. These checks, and any counts of repeated searches, are from calculations in our DFT code, another code. On our DFT code's structures for 81 cases, VASP's barriers and energies differed from that code's by a mean 0.016 eV in r²SCAN+rVV10 (1.4% of their mean size), by 0.009 eV or less in HSE06-D3(BJ) and RPBE (under 1%), and by 0.031 eV in rev-vdW-DF2 (3%). In the 38 quickest of 64 cases that were repeated whole, r²SCAN+rVV10's values differed by a median 0.013 eV (1%). But three of those searches ended with another path or site, and had values up to fourfold, or 1.5 eV, apart. RPBE has no dispersion term, so can put a state that dispersion binds, as it does a large adsorbed molecule, far too high. The methods' agreement is therefore also counted without it."], "members": [{"member": "Ge", "r²SCAN+rVV10": -0.77, "HSE06-D3(BJ)": -0.85, "rev-vdW-DF2": -0.66, "RPBE": 0.8}, {"member": "Si", "r²SCAN+rVV10": -0.6, "HSE06-D3(BJ)": -0.69, "rev-vdW-DF2": -0.49, "RPBE": 0.97}], "agreement": {"margin": 0.03, "all methods but RPBE": {"on_each_member's_sign": {"agree": 2, "disagree": 0}, "on_each_pair's_order": {"agree": 1, "disagree": 0}}, "all methods": {"on_each_member's_sign": {"agree": 0, "disagree": 2}, "on_each_pair's_order": {"agree": 1, "disagree": 0}}, "HSE06-D3(BJ) against r²SCAN+rVV10": {"on_each_member's_sign": {"agree": 2, "disagree": 0}, "on_each_pair's_order": {"agree": 1, "disagree": 0}, "mean_difference": -0.085, "mean_absolute_difference_as_percent_of_the_mean_size": 12.4, "mean_absolute_difference_in_changes_between_members_as_percent_of_their_mean_size": 5.9}, "rev-vdW-DF2 against r²SCAN+rVV10": {"on_each_member's_sign": {"agree": 2, "disagree": 0}, "on_each_pair's_order": {"agree": 1, "disagree": 0}, "mean_difference": 0.11, "mean_absolute_difference_as_percent_of_the_mean_size": 16.1, "mean_absolute_difference_in_changes_between_members_as_percent_of_their_mean_size": 0.0}, "RPBE against r²SCAN+rVV10": {"on_each_member's_sign": {"agree": 0, "disagree": 2}, "on_each_pair's_order": {"agree": 1, "disagree": 0}, "mean_difference": 1.57, "mean_absolute_difference_as_percent_of_the_mean_size": 229.2, "mean_absolute_difference_in_changes_between_members_as_percent_of_their_mean_size": 0.0}}}]}